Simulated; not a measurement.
{"formula": "Cu2V2O7", "space_group": "Fdd2", "property": "core-level shift in X-ray photoemission", "of": {"line": "V 2p", "reference": "vanadium, in space group 229"}, "method": {"name": "r²SCAN without spin–orbit coupling, with a core electron taken out of one atom in a supercell of 66 atoms, and the valence electrons relaxed (ΔSCF). Our own script subtracts the reference crystal's result", "program": "VASP 6.6.1, with our DFT code and pydefect 0.10.1 for a charged supercell's images", "known_error": "Our only tests on magnets were ten lines of Fe, Co, Ni, NiO, Co₃Sn₂S₂, CuBi₂O₄ and VN (to which r²SCAN gives moments), of which divalent Cu's lay 1.5 eV below the measured one, and the others from 0.7 below to 0.4 above, while in ionic oxides without moments most lines were about 1 eV too high."}, "notes": ["The hole leaves the supercell charged. The screening part includes a correction of +0.42 eV for its periodic images, with the electrons' permittivity of 4.9 to 5.6 that our DFT code gives in PBEsol+U.", "Counted from the valence band's top, as the known error's measurements of such crystals are too, a shift tells as much of that top as of the atom's charge. Counted from the Fermi level, as most spectra are, the line would lie higher by up to that top's real distance from the conduction band. The top is r²SCAN's, whose error differs between kinds of state, so a small shift between two crystals with unlike tops may be the functional's.", "A positive shift is a higher binding energy than the reference's. The initial-state part is from the level's depth in the ground state, and the screening part is positive where the hole is screened less well than in the reference. Satellites, vibrations and surfaces are left out.", "The level's depth is from the crystal's own cell, and the screening part from two runs of the supercell with the same settings, with the hole and without. There the hole's atom is a species of its own, and the others may have softer PAW files.", "The reference was calculated at its measured structure.", "The remaining notes are on the crystal's structure and ground state.", "A real form can lie above another if it is made at high pressure or temperature. DFT can also misrank two forms, as r²SCAN puts rutile above anatase, and hcp Co above bcc.", "r²SCAN can choose the wrong magnetic order, or give one to a crystal that really has none."], "caution": "The crystal's structure or ground state is in some doubt; see the notes after the results.", "structure": {"cell": {"a": 8.594, "b": 20.524, "c": 6.371}, "sites": [["Cu", "16b", 0.1184, 0.0851, 0], ["V", "16b", 0.0958, 0.3002, 0.7309], ["O", "8a", 0, 0, 0.3985], ["O", "16b", 0.0562, 0.248, 0.2713], ["O", "16b", 0.0586, 0.3563, 0.5279], ["O", "16b", 0.0987, 0.0883, 0.7036]], "relaxed_in": "r²SCAN", "starting_structure": "a measured one from the Crystallography Open Database"}, "values": {"binding_energy_from_the_valence_band_top_eV": 514.53, "binding_energy_shift_eV": 2.43, "initial_state_part_eV": 0.94, "screening_part_eV": 1.49, "counted_from": "the valence band's top", "reference_counted_from": "the Fermi level"}, "ground_state": {"method": "r²SCAN", "program": "our DFT code", "energy_above_hull_meV_per_atom": 8, "magnetic_order": "antiferromagnetic"}, "notes_on_the_results": {"notes": ["The spins were started in the crystal's antiferromagnetic order. The reference, vanadium, is calculated with no moments allowed, so any shift includes what the moments themselves do.", "The remaining notes are on the crystal's structure and ground state.", "The crystal lies 8 meV per atom above another structure of this formula, a measured one (COD 9009357) in space group C2/c.", "Without a U, the gap in r²SCAN of a compound with moments on an open d shell can be several times too narrow."]}, "run_times": {"this_property": ["Our DFT code, PBEsol+U DFPT permittivity and Born charges with their ground state (22 atoms, 72 k-points, 72-point k-mesh for the field's response in a reduced basis, spin-polarised): 4.0 min on 16 vCPUs (AMD EPYC).", "pydefect, image-charge correction: 1 s on 4 vCPUs (AMD EPYC).", "Its runs, timed or not, include those on its reference."]}}